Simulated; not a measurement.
{"title": "CH₃F breaking its C–F bond, on bare β-Si₃N₄(0001)", "sort": "an etchant's dissociation", "process": "chemical etching, by neutral molecules or atoms in a vacuum, with no ions, light or solvent", "equation": "the surface + CH₃F(g) → CH₃ (on 1 N) + F (on 1 Si)", "notation": "A star marks an atom that is bound to the rest of the solid, a dot a dangling bond, and (g) one molecule or atom in the gas.", "surface": "bare β-Si₃N₄(0001).", "molecules": ["CH₃F, fluoromethane"], "series": [{"series": "A molecule breaks one of its bonds on a bare surface (the surface: bare β-Si₃N₄(0001))", "what_changes": "the etchant", "here": "CH₃F"}, {"series": "A molecule breaks one of its bonds on a bare surface (the etchant: CH₃F)", "what_changes": "the surface and its site", "here": "bare β-Si₃N₄(0001)"}], "method": {"slab": "The slab was cut from the bulk crystal, with five atomic planes. Its lowest layers are held at the bulk's places, and their cut bonds are capped with H. Its top was annealed with the learned potential PET-MAD-S 1.6, and r²SCAN+rVV10 then chose among several forms. For this record DFT relaxed all but the 60 held atoms of the slab's 123 (Si₄₅N₆₀H₁₈), in a periodic cell of 13.16 by 13.16 Å at 120° (1.50 nm²) that is 22.5 Å high. The cell's sides and the held atoms' places were set beforehand, with our DFT code, another plane-wave PAW code.", "dft": "Plane-wave PAW DFT in VASP 6.6.1, with a cutoff of 500 eV, the Γ point alone, Gaussian smearing of 0.01 eV and a dipole correction. Each gas is one molecule in a box, at the same cutoff. The PAW datasets are VASP's C_GW_new, F_GW_new, H_GW, N_GW_new and Si, whose projectors are applied in real space on slabs. Structures were converged on r²SCAN+rVV10's own forces, to 0.03 eV/Å unless a doubt says otherwise, by our optimiser, in which a learned potential only chooses the next point. Each energy is then a single point from a fresh start, with its total moment held at a whole number. Where a closed shell on a slab had orbitals that polarise easily, or a narrow gap, a start with opposed moments was tried too, and a triplet if that won, if the gap was narrow or, in r²SCAN+rVV10, if one atom had filled and empty levels close together. A molecule with a small gap was tried at other total moments. Other methods began from r²SCAN+rVV10's moments, and on a slab kept an open shell's total. The lowest state is given, and that search can miss a lower one. The values in HSE06-D3(BJ), rev-vdW-DF2 and RPBE are such single points on r²SCAN+rVV10's structures, and not those methods' own minima or saddles. RPBE has no dispersion term, so can put a state that dispersion binds, as it does a large adsorbed molecule, far too high. Short launches in RPBE start each run, seed its spins, and print the charges of r²SCAN+rVV10's orbitals, which they then hold still. Their energies and forces, of which VASP can warn, aren't used. HSE06's exact exchange is on VASP's coarser grid (PRECFOCK = Fast), which by an estimate puts about 1% of such cases off by 0.02 to 0.05 eV, or over 10% of a small value.", "search": "Paths were searched with the potential PET-MAD (PET-MAD-S 1.6, learned from r²SCAN without spin), with D3(BJ) added. From 8 choices of reacting atoms it relaxed 112 poses with the bonds half made, tried to climb from 17 of them to saddles, and drove the bonds from 10 other starts, and found 9 paths, repeats included. 2 of the lowest paths were then tried in DFT. The record gives one that runs downhill from the gas if there is one, and otherwise the lowest, preferring those without side reactions. Each saddle has a negative curvature in DFT, and was followed down on both sides. A lower path, or another reaction altogether, may exist. Any barrier between the gas and the path's start wasn't searched for in DFT. Beside those counts, a second search from 40 new starts, with another learned potential, offered DFT no further path. The lowest product was sought from poses of the whole gas, and then by 206 relaxations in another learned potential, with the fragments set down at random sites or as in like cases' products. DFT relaxed 3 of the forms that those searches gave. The times that are listed leave out those searches' runs on the potentials.", "zero_point_terms": "They are harmonic, from the vibrations of 10 atoms at and around the reacting bonds, with all the others held. DFT's are from central differences of 0.03 Å, which soften the turning of an X–H, so that a free H₂'s or HF's reads up to about 200i cm⁻¹. "}, "known_errors": ["This sort of step hasn't been checked against measurements. Where 17 saddles from the same search were set against experiments, mostly for small molecules on silicon and metals, r²SCAN+rVV10's energy from the gas was off by 0.38 eV on average (70% of their mean size), and too low in 16. These checks, and any counts of repeated searches, are from calculations in our DFT code, another code. The quickest 26 of 28 steps that were searched afresh in both codes had the same sort of outcome, though in one a search found only a part of the path. Their r²SCAN+rVV10 barriers and other energies differed by a mean 0.018 eV (under 2%), and by at most 0.05 eV but for two reaction energies (0.13 and 0.28 eV), whose searches probably found different products. The other 2 weren't compared.", "In a random 44 steps with a whole barrier, a harder search from another seed moved that by a mean 0.04 eV (3%), and lowered no highest saddle by over 0.05 eV, but in two it found only a barrier 0.3 or 0.5 eV (5 or 48%) higher. Of eight with a partial or stray path, it lowered one by 1.05 eV (75% of those barriers' mean). Of 11 with no barrier, it gave a saddle in one. ", "Energies are electronic ones, extrapolated to no smearing, with no zero-point, thermal or entropy terms and no spin–orbit coupling. They hold for this slab and coverage, and the slab's size wasn't varied for this case.", "The usual search tries only some starts, at nearby pairs of sites, so for a dissociation it can miss a much easier route, such as an attack from another side or by a farther atom."], "doubts": ["This is the cleaved face, whose threefold Si and twofold N atoms have states in the gap. The crystal's own narrow channels run straight through the slab, to its held back.", "Some of these results are doubtful; see the notes after them."], "reacting_bonds": {"mechanism_searched": "One C–F bond parts. The halves were drawn towards open atoms of the surface, but are free to end anywhere, or to part further.", "site_and_mechanism": "with F drawn to Si and C to N", "bonds_to_break": ["F128–C124"], "pairs_that_the_search_drew_together": ["Si85–F128", "N99–C124"]}, "outcome": "One saddle was found on the path. ", "values": [{"quantity": "barrier", "definition": "The energy of the saddle less that of the path's start.", "eV": {"r²SCAN+rVV10": 0.69, "HSE06-D3(BJ)": 0.85, "rev-vdW-DF2": 0.61, "RPBE": 0.68}, "agreement": "The slab's 3 methods with dispersion span 0.24 eV, or 35% of r²SCAN+rVV10's value.", "zero_point_term_to_add_eV": {"r²SCAN+rVV10": -0.09}}, {"quantity": "saddle's energy from the gas", "definition": "The energy of the saddle less that of the reactants apart. It's negative where the saddle lies below the gas's level.", "eV": {"r²SCAN+rVV10": -0.54, "HSE06-D3(BJ)": -0.26, "rev-vdW-DF2": -0.4, "RPBE": 0.26}, "agreement": "The slab's 3 methods with dispersion agree on the sign, and span 0.28 eV, or 52% of r²SCAN+rVV10's value. RPBE, without dispersion, has the opposite sign to r²SCAN+rVV10.", "zero_point_term_to_add_eV": {"r²SCAN+rVV10": -0.02}}, {"quantity": "reverse barrier", "definition": "The energy of the saddle less that of the path's end.", "eV": {"r²SCAN+rVV10": 3.97, "HSE06-D3(BJ)": 4.17, "rev-vdW-DF2": 3.79, "RPBE": 3.72}, "agreement": "The slab's 3 methods with dispersion span 0.38 eV, or 10% of r²SCAN+rVV10's value.", "zero_point_term_to_add_eV": {"r²SCAN+rVV10": -0.08}}, {"quantity": "adsorption energy", "definition": "The energy of the path's start less that of the reactants apart. It's negative where the gas binds, before it reacts. Only places near the reacting sites were searched.", "eV": {"r²SCAN+rVV10": -1.23, "HSE06-D3(BJ)": -1.11, "rev-vdW-DF2": -1.01, "RPBE": -0.41}, "agreement": "The slab's 3 methods with dispersion agree on the sign, and span 0.22 eV, or 18% of r²SCAN+rVV10's value. RPBE, without dispersion, has the same sign as r²SCAN+rVV10.", "zero_point_term_to_add_eV": {"r²SCAN+rVV10": 0.07}}, {"quantity": "reaction energy", "definition": "The energy of the path's end less that of the reactants apart. It's negative where the step releases energy. The product is the minimum in which this path ends, and may not be the lowest.", "eV": {"r²SCAN+rVV10": -4.51, "HSE06-D3(BJ)": -4.44, "rev-vdW-DF2": -4.19, "RPBE": -3.46}, "agreement": "The slab's 3 methods with dispersion agree on the sign, and span 0.32 eV, or 7% of r²SCAN+rVV10's value. RPBE, without dispersion, has the same sign as r²SCAN+rVV10.", "zero_point_term_to_add_eV": {"r²SCAN+rVV10": 0.06}}], "rate_constants": {"about": "log₁₀ of rates in s⁻¹ over one saddle at one site, by harmonic transition-state theory. Each takes its method's energies, and r²SCAN+rVV10's quantum vibrations of the atoms that the zero-point terms cover, with those under 50 cm⁻¹ raised to that. The spread is that of the methods with dispersion. It isn't the whole error, since tunnelling, other paths, anharmonic motion and the other atoms' entropy are left out. None is given where a barrier is too low for the theory, or from a molecule that the method binds by under 3kT. They haven't been checked against measurements, and aren't rates of growth or etching.", "tables": [{"of": "From the gas over the saddle. It's for a free site and an ideal gas at 1 Torr, and holds while adsorbed molecules mostly desorb again. None is given where they would mostly fill the site.", "rates": [{"celsius": 250, "log10_per_second": {"r²SCAN+rVV10": null, "HSE06-D3(BJ)": 4.3, "rev-vdW-DF2": null, "RPBE": -0.8}}, {"celsius": 600, "log10_per_second": {"r²SCAN+rVV10": null, "HSE06-D3(BJ)": 3.6, "rev-vdW-DF2": 4.4, "RPBE": 0.5}}]}, {"of": "From the path's start over the saddle. The molecule can desorb instead, so this doesn't rank gases by how readily they react.", "rates": [{"celsius": 25, "log10_per_second": {"r²SCAN+rVV10": 2.1, "HSE06-D3(BJ)": -0.6, "rev-vdW-DF2": 3.4, "RPBE": 2.3}, "spread_in_decades": 4.0}, {"celsius": 250, "log10_per_second": {"r²SCAN+rVV10": 6.6, "HSE06-D3(BJ)": 5.0, "rev-vdW-DF2": 7.3, "RPBE": 6.7}, "spread_in_decades": 2.3}, {"celsius": 600, "log10_per_second": {"r²SCAN+rVV10": 9.0, "HSE06-D3(BJ)": 8.1, "rev-vdW-DF2": 9.5, "RPBE": 9.1}, "spread_in_decades": 1.4}]}, {"of": "Backwards from the path's end over the saddle.", "rates": [{"celsius": 25, "log10_per_second": {"r²SCAN+rVV10": -52.6, "HSE06-D3(BJ)": -56.1, "rev-vdW-DF2": -49.6, "RPBE": -48.5}, "spread_in_decades": 6.5}, {"celsius": 250, "log10_per_second": {"r²SCAN+rVV10": -24.0, "HSE06-D3(BJ)": -25.9, "rev-vdW-DF2": -22.3, "RPBE": -21.6}, "spread_in_decades": 3.6}, {"celsius": 600, "log10_per_second": {"r²SCAN+rVV10": -8.6, "HSE06-D3(BJ)": -9.8, "rev-vdW-DF2": -7.6, "RPBE": -7.2}, "spread_in_decades": 2.2}]}]}, "notes": ["A separate search over sites and conformers found no product of this equation alone that lies more than 0.05 eV below this path's."], "states": {"about": "All of these are r²SCAN+rVV10's, unless a key names another method. An atom's number is its place in the cell, and a bonded neighbour is any atom within about 1.3 times the sum of the covalent radii, which at a saddle can be a mere contact. Energies count from the surface before the step, with any arriving gas far away. An imaginary wavenumber is from DFT's curvature along a direction that the optimiser's model gave, so its size is roughly a lower limit. Stiff vibrations are the harmonic ones above 1300 cm⁻¹, of the atoms around the reacting bonds alone. A slab's gap and edges are those of the whole thin slab at its k-points, surface states and underside included, so they aren't the material's own. Where a molecule has no bound empty level, its LUMO is a state of its box. The dipole is the whole cell's, and is positive where its positive end is on top. Bader's charges are from VASP's smooth valence density, in basins that critic2 found, and in tests lay up to 0.23 e from those of our DFT code (about 6% of Si's, and 10% of H's). ", "in_order": [{"state": "the surface before the step", "is": "a minimum", "bonded_neighbours_Å": {"Si85": "N99 1.60, N79 1.70, N94 1.74", "N99": "Si85 1.60, Si72 1.68"}, "bader_charges_e": {"Si85": 2.91, "N99": -2.15}, "gap_eV": {"r²SCAN+rVV10": 2.87, "HSE06-D3(BJ)": 3.77}, "band_edges_from_the_vacuum_eV": {"r²SCAN+rVV10": {"highest_filled": -6.21, "lowest_empty": -3.33}, "HSE06-D3(BJ)": {"highest_filled": -6.76, "lowest_empty": -2.99}}, "dipole_e_Å": -1.15}, {"state": "the arriving gas", "is": "a molecule of CH₃F", "lengths_Å": {"F128–C124": 1.39}, "stiff_vibrations_per_cm": [1467, 1481, 1483, 3018, 3108, 3110], "bonded_neighbours_Å": {"C124": "H127 1.09, H125 1.09, H126 1.09, F128 1.39", "F128": "C124 1.39"}, "bader_charges_e": {"C124": 0.56, "F128": -0.67}, "homo_lumo_gap_eV": {"r²SCAN+rVV10": 8.3, "HSE06-D3(BJ)": 9.04}}, {"state": "the path's start", "is": "a minimum", "energy_eV": -1.23, "lengths_Å": {"F128–C124": 1.49, "Si85–F128": 1.8, "N99–C124": 3.06}, "stiff_vibrations_per_cm": [1433, 1437, 1445, 3082, 3217, 3231], "bonded_neighbours_Å": {"Si85": "N99 1.61, N79 1.72, N94 1.77, F128 1.80", "N99": "Si85 1.61, Si72 1.67", "C124": "H127 1.08, H125 1.08, H126 1.09, F128 1.49", "F128": "C124 1.49, Si85 1.80"}, "bader_charges_e": {"Si85": 3.07, "N99": -2.21, "C124": 0.33, "F128": -0.73, "sum over the atoms from the gas": -0.02}, "gap_eV": {"r²SCAN+rVV10": 2.76, "HSE06-D3(BJ)": 3.66}, "dipole_e_Å": -0.53}, {"state": "the saddle", "is": "a saddle", "energy_eV": -0.54, "lengths_Å": {"F128–C124": 2.08, "Si85–F128": 1.63, "N99–C124": 2.62}, "imaginary_wavenumber_per_cm": 341, "stiff_vibrations_per_cm": [1398, 1426, 3079, 3274, 3297], "bonded_neighbours_Å": {"Si85": "F128 1.63, N99 1.64, N79 1.73, N94 1.78", "N99": "Si85 1.64, Si72 1.68", "C124": "H127 1.08, H126 1.08, H125 1.08", "F128": "Si85 1.63"}, "bader_charges_e": {"Si85": 3.12, "N99": -2.08, "C124": -0.01, "F128": -0.79, "sum over the atoms from the gas": -0.25}, "gap_eV": {"r²SCAN+rVV10": 0.78, "HSE06-D3(BJ)": 1.62}, "dipole_e_Å": -0.7}, {"state": "the path's end", "is": "a minimum", "energy_eV": -4.51, "lengths_Å": {"F128–C124": 3.02, "Si85–F128": 1.57, "N99–C124": 1.44}, "stiff_vibrations_per_cm": [1374, 1430, 1465, 2324, 3043, 3125], "bonded_neighbours_Å": {"Si85": "F128 1.57, N99 1.72, N79 1.72, N94 1.78", "N99": "C124 1.44, Si85 1.72, Si72 1.74", "C124": "H127 1.09, H126 1.09, H125 1.16, N99 1.44", "F128": "Si85 1.57"}, "bader_charges_e": {"Si85": 3.14, "N99": -1.92, "C124": 0.37, "F128": -0.84, "sum over the atoms from the gas": -0.42}, "gap_eV": {"r²SCAN+rVV10": 2.7, "HSE06-D3(BJ)": 3.59}, "dipole_e_Å": -1.0}]}, "structures": {"about": "Positions in Å of the reacting groups and the atoms that hold them, with the vacuum along +z. The minima and saddles are r²SCAN+rVV10's. The slab is periodic in its plane, so two bonded atoms may be printed a cell apart.", "the path's start": "Si72 -1.16 2.41 11.64; N79 2.01 1.43 11.57; Si85 1.35 2.28 12.91; N94 2.18 3.80 13.24; N99 -0.25 2.33 13.03; C124 1.01 0.64 15.25; H125 0.29 0.19 14.58; H126 0.59 1.38 15.92; H127 1.68 -0.07 15.72; F128 1.94 1.42 14.39", "the saddle": "Si72 -1.16 2.41 11.63; N79 2.00 1.43 11.58; Si85 1.41 2.24 12.99; N94 2.20 3.82 13.22; N99 -0.23 2.35 13.03; C124 0.09 0.50 14.86; H125 -0.24 -0.08 14.01; H126 -0.52 1.32 15.21; H127 0.83 0.07 15.51; F128 1.86 1.46 14.34", "the path's end": "Si72 -1.20 2.43 11.54; N79 1.96 1.41 11.59; Si85 1.45 2.17 13.05; N94 2.16 3.79 13.22; N99 -0.26 2.31 13.00; C124 -1.10 2.15 14.15; H125 -1.68 1.14 14.12; H126 -1.88 2.90 14.23; H127 -0.53 2.04 15.08; F128 1.82 1.42 14.39"}, "notes_on_the_results": {"doubts": ["Another proposed path, which might be lower, came to nothing in DFT. It reacted in another way first."]}, "run_times": ["search for the step's paths with the learned potential PET-MAD and D3(BJ) (128 atoms): 2,236 s on 16 vCPUs (AMD EPYC).", "starts for a second search with the learned potential PET-MAD and D3(BJ) (128 atoms): 449 s on 8 vCPUs (AMD EPYC).", "searches for saddles and their ends with a learned potential, and not DFT (128 atoms): 49 s on one shared H100.", "r²SCAN+rVV10 relaxation in VASP, with the learned potential PET-MAD choosing the steps (123 atoms): 461 s on 16 vCPUs (AMD EPYC).", "r²SCAN+rVV10 single point in VASP, after a rough start in RPBE, 10 runs (123 to 128 atoms): 223 to 1,014 s each on 32 vCPUs (AMD EPYC, Intel Xeon).", "r²SCAN+rVV10 relaxation of a molecule in VASP, with the learned potential PET-MAD choosing the steps (5 atoms): 391 s on 8 vCPUs (AMD EPYC).", "r²SCAN+rVV10 single point of a molecule in VASP, after a rough start in RPBE (5 atoms): 122 s on 8 vCPUs (AMD EPYC).", "r²SCAN+rVV10 search for saddles and their ends in VASP, with the learned potential PET-MAD choosing the steps (128 atoms): 31,208 s on 32 vCPUs (AMD EPYC).", "r²SCAN+rVV10 relaxation in VASP, with the learned potential PET-MAD choosing the steps, 6 runs (128 atoms): 305 to 1,643 s each on 32 vCPUs (AMD EPYC, Intel Xeon).", "rev-vdW-DF2 single point of a molecule in VASP, after a rough start in RPBE (5 atoms): 35 s on 8 vCPUs (AMD EPYC).", "RPBE single point of a molecule in VASP, after a rough start in RPBE (5 atoms): 16 s on 8 vCPUs (AMD EPYC).", "HSE06-D3(BJ) single point of a molecule in VASP, after a rough start in RPBE (5 atoms): 29 s on 8 vCPUs (AMD EPYC).", "rev-vdW-DF2 single point in VASP, after a rough start in RPBE, 4 runs (123 to 128 atoms): 168 to 691 s each on 16 vCPUs (AMD EPYC).", "RPBE single point in VASP, after a rough start in RPBE, 4 runs (123 to 128 atoms): 141 to 487 s each on 16 vCPUs (AMD EPYC).", "HSE06-D3(BJ) single point in VASP, after a rough start in RPBE, 4 runs (123 to 128 atoms): 402 to 1,334 s each on 32 vCPUs (AMD EPYC, Intel Xeon).", "r²SCAN+rVV10 force constants by finite differences in VASP, 4 runs (123 to 128 atoms): 1,475 to 4,947 s each on 32 vCPUs (AMD EPYC, Intel Xeon).", "r²SCAN+rVV10 force constants by finite differences in VASP (5 atoms): 581 s on 8 vCPUs (AMD EPYC)."]}